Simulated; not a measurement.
{"material": "amorphous SiO₂/largely crystalline HfO₂ with an oxide layer of 50% Mg and 50% V, at 3.6×10¹⁴ cations/cm²", "family": "thinner and thicker dipole layers between amorphous silica and largely crystalline hafnia", "design": {"dopant": "V", "codopant": "Mg", "share": 50, "cations": 4}, "added_cations_1e14_per_cm2": {"Mg": 1.81, "V": 1.81}, "method": "Learned potentials made this structure. NEP89 quenched the two films, and PET-MAD relaxed them, and then, with every mass set to 25 u, melted the middle of the stack at 5000 K, held it at 3200 K for 4.5 ps, cooled it to 1400 K in 9 ps and then to 100 K, and relaxed it. r²SCAN at 500 eV (PAW, Γ point, dipole correction) then relaxed it for up to 12 steps, towards 0.12 eV/Å. Atoms tagged 0 stayed where the potentials put them, and those tagged 2 moved as one body. The undoped stacks' and crystalline oxides' values were calculated beforehand in the DFT code, with the same PAW files. A threshold shift is the vacuum step of a blank, which is the same stack with a layer of HfO₂, less this stack's. The blank's layer has as many cations as this one. What HSE06 adds to the blank is taken from a blank with eight. No cell was tested for whether bonds still join the silica to the hafnia.", "check_against_measurements": "At this dose the method failed its check. With La, Al and Y, mean shifts from the blank were 0.165 V off, where predicting no shift gives 0.166, though the three came out in the measured order. From the stack with no layer, which wasn't the check's zero, they were 0.05 V off. The measured values were interpolated or scaled from other doses, and the other elements and quantities are unchecked at this one. Measured with Mg alone, in other stacks: −0.2 V (Ritzenthaler et al., ICICDT 2015) and −0.5 V (Sato et al., VLSI Symposium 2008), both at unknown doses. No measured shift was compared for V.", "limits": "There is no silicon channel, gate metal or fixed charge, and the layer was put at the interface by hand. The potentials have no explicit long-range electrostatics. PET-MAD's energies favour large dipoles more than r²SCAN's do, so it probably exaggerates differences between layers. The slab's free faces can set its gap. The melt's height is fixed by an assumed volume for each oxide, which the added thickness mostly repeats.", "note": "This is one small glass. Its step scatters from glass to glass by 0.6 to 1.2 V, depending on the layer, so only the mean of many is a prediction. A state's shares are as the DFT code divides it among the atoms, and another division would give other shares.", "zero_of_the_shifts": "The blank only adds HfO₂ to HfO₂, which should shift nothing, yet its vacuum step lies 0.21 ± 0.05 V from that of the stack with no layer, for an unknown cause. So the zero of these shifts is unsure by about that much, and those from the blank were mostly more negative than the measured ones. This layer's mean shift is negative from the blank and positive from the stack with no layer, so the calculation doesn't show which way it moves a threshold.", "threshold_shift_of_all_cells_V": {"mean": -0.188, "standard_error": 0.069, "cells": 125, "mean_from_the_stack_with_no_layer": 0.022}, "r2SCAN": {"vacuum_step_hafnia_less_silica_eV": -1.333, "slab_gap_eV": 1.794, "highest_filled_state_shares": {"O": 0.94, "Si": 0.04, "Hf": 0.01, "V": 0.0, "Mg": 0.01}, "lowest_empty_state_shares": {"O": 0.28, "Si": 0.0, "Hf": 0.04, "V": 0.68, "Mg": 0.0}, "threshold_shift_V": -0.659, "largest_force_left_eV_per_angstrom": 0.091, "dopants": {"Mg": {"effective_coordination_number": 4.2, "oxygen_bond_angstrom": 1.962, "share_of_its_oxygens_on_Si": 0.88, "share_of_its_oxygens_on_Hf": 0.5}, "V": {"effective_coordination_number": 3.46, "oxygen_bond_angstrom": 1.709, "share_of_its_oxygens_on_Si": 0.25, "share_of_its_oxygens_on_Hf": 0.75}}, "Si_O_Si_bridges": 36, "oxygens_on_one_Si": 24, "O_O_bonds": 0}, "structure_from_the_learned_potentials": {"cell_angstrom": [10.5, 10.5, 28.0], "elements": "O O O Si O Si O Si O O O Si Si O Si O Si O O Si O O O Si Si O O O Si Si O Si O Si O Si O Si O Si O O Si O Si O O O O Si O O O O O O O O O O Si O Si O Si O O O O O Si O Hf Hf O Hf O O O O O O Hf O Hf Hf O Hf O Hf O O O O O Hf Hf Hf O O Hf O Hf O O O O Hf Hf O O O Hf O O O Hf O O Hf O O O Hf O O O O O O Hf O Hf O O O Hf O O Hf O O Hf O V Mg V O O O O Mg O O O", "tags": "11101001101000111110100100000011100101010110010010110101001111001000111022211212212212111122111211121212112121212212112221222121211121221212122111111111111", "positions_angstrom": [[2.412, 5.924, 10.034], [3.647, 5.043, 12.021], [4.605, 0.196, 9.924], [3.048, 6.274, 8.595], [7.608, 5.589, 12.393], [3.704, 4.766, 6.13], [3.866, 1.414, 7.64], [4.424, 3.712, 12.345], [2.068, 9.627, 10.17], [5.513, 8.206, 5.515], [8.015, 8.194, 11.728], [8.765, 9.824, 6.448], [5.03, 0.634, 8.457], [2.208, 0.648, 5.691], [7.875, 5.837, 13.963], [6.871, 8.517, 16.721], [5.727, 7.209, 9.137], [0.17, 8.804, 12.807], [8.899, 1.833, 9.823], [8.962, 6.721, 6.639], [3.864, 2.372, 11.674], [8.94, 5.704, 7.919], [10.147, 10.12, 5.603], [2.629, 7.938, 16.094], [7.987, 1.631, 8.434], [7.657, 6.452, 5.668], [0.04, 3.918, 9.076], [5.44, 9.821, 7.566], [5.764, 9.775, 5.958], [8.961, 4.293, 8.715], [8.571, 9.18, 14.792], [6.784, 9.042, 11.13], [0.959, 1.405, 9.398], [3.611, 1.467, 6.04], [2.461, 5.691, 5.527], [7.116, 4.222, 16.379], [8.666, 0.412, 7.638], [5.973, 0.616, 14.781], [1.766, 6.825, 7.774], [0.957, 10.242, 9.281], [6.324, 6.992, 7.712], [8.016, 4.484, 10.035], [2.631, 6.205, 11.63], [6.371, 1.542, 8.507], [6.106, 6.777, 6.107], [5.889, 9.444, 14.542], [8.414, 3.063, 7.785], [5.112, 5.533, 5.704], [10.023, 9.741, 9.887], [1.471, 6.856, 6.165], [6.41, 8.546, 9.643], [1.574, 1.479, 13.596], [4.819, 0.511, 5.363], [8.083, 3.329, 17.334], [8.879, 8.308, 7.044], [5.937, 6.049, 10.236], [3.632, 4.993, 7.75], [3.628, 3.132, 5.717], [1.061, 7.494, 16.109], [0.061, 2.818, 11.576], [7.14, 8.524, 15.118], [5.922, 3.844, 11.671], [1.202, 9.896, 6.11], [1.726, 8.403, 5.63], [6.892, 4.992, 11.081], [1.096, 9.805, 7.714], [4.09, 7.516, 8.793], [7.354, 10.024, 5.631], [5.351, 9.092, 11.846], [2.78, 8.45, 14.565], [10.421, 2.49, 9.955], [10.402, 6.494, 5.897], [4.123, 9.385, 22.203], [9.38, 9.38, 22.215], [5.27, 0.632, 22.637], [2.538, 0.214, 14.909], [6.813, 7.649, 19.081], [0.344, 2.38, 20.818], [1.374, 6.135, 12.661], [5.596, 5.884, 20.818], [5.266, 4.135, 22.632], [1.577, 4.219, 19.074], [4.119, 5.881, 22.202], [8.126, 2.38, 20.632], [3.992, 3.028, 15.767], [1.461, 0.632, 21.1], [6.973, 5.688, 16.998], [9.318, 9.7, 11.666], [2.713, 9.412, 16.865], [4.953, 0.762, 11.901], [0.347, 9.382, 20.82], [8.121, 5.884, 20.631], [2.876, 4.061, 17.075], [9.228, 0.186, 17.4], [6.872, 7.066, 14.456], [1.456, 7.631, 21.096], [2.714, 5.762, 18.432], [1.95, 2.393, 18.185], [4.602, 5.537, 18.604], [2.83, 0.637, 22.576], [7.873, 9.233, 18.452], [0.023, 7.626, 22.63], [9.221, 0.532, 15.307], [5.266, 7.632, 22.633], [7.572, 4.486, 14.826], [3.647, 10.472, 13.186], [8.084, 0.632, 22.593], [5.627, 6.904, 17.68], [4.121, 2.381, 22.205], [2.37, 1.728, 16.285], [2.869, 5.878, 20.613], [0.587, 10.178, 15.628], [1.457, 4.13, 21.098], [2.875, 9.393, 20.615], [5.722, 3.429, 16.464], [5.601, 9.385, 20.823], [8.7, 1.961, 18.507], [9.518, 0.702, 13.113], [2.826, 4.133, 22.571], [9.378, 2.378, 22.215], [0.341, 5.879, 20.815], [7.278, 0.927, 15.662], [8.081, 7.632, 22.588], [6.711, 4.132, 21.114], [0.023, 4.129, 22.632], [9.566, 8.294, 18.297], [2.874, 2.38, 20.614], [7.206, 0.607, 18.981], [2.827, 7.634, 22.565], [1.466, 0.229, 18.814], [0.553, 9.278, 17.59], [3.967, 0.703, 18.611], [9.375, 5.878, 22.214], [4.549, 8.63, 18.464], [8.08, 4.131, 22.588], [8.13, 9.39, 20.632], [0.518, 7.336, 13.948], [0.027, 0.629, 22.635], [1.821, 7.735, 18.787], [6.716, 0.633, 21.117], [4.283, 3.624, 13.962], [5.6, 2.382, 20.824], [6.711, 7.633, 21.115], [0.052, 2.353, 18.029], [0.065, 2.082, 13.199], [3.709, 8.887, 10.387], [3.339, 9.713, 18.744], [4.535, 0.981, 15.475], [9.918, 2.524, 14.692], [6.132, 1.351, 13.373], [3.669, 6.858, 16.627], [4.236, 8.552, 13.28], [3.36, 7.605, 11.827], [7.334, 0.05, 11.206], [9.384, 6.33, 14.204]]}, "structure_after_r2SCAN": {"cell_angstrom": [10.5, 10.5, 28.0], "elements": "O O O Si O Si O Si O O O Si Si O Si O Si O O Si O O O Si Si O O O Si Si O Si O Si O Si O Si O Si O O Si O Si O O O O Si O O O O O O O O O O Si O Si O Si O O O O O Si O Hf Hf O Hf O O O O O O Hf O Hf Hf O Hf O Hf O O O O O Hf Hf Hf O O Hf O Hf O O O O Hf Hf O O O Hf O O O Hf O O Hf O O O Hf O O O O O O Hf O Hf O O O Hf O O Hf O O Hf O V Mg V O O O O Mg O O O", "tags": "11101001101000111110100100000011100101010110010010110101001111001000111022211212212212111122111211121212112121212212112221222121211121221212122111111111111", "positions_angstrom": [[2.439, 5.918, 10.048], [3.805, 5.067, 11.979], [4.637, 0.211, 9.938], [3.048, 6.274, 8.595], [7.65, 5.607, 12.395], [3.704, 4.766, 6.13], [3.866, 1.414, 7.64], [4.537, 3.721, 12.354], [2.106, 9.629, 10.144], [5.513, 8.206, 5.515], [8.064, 8.168, 11.703], [8.765, 9.824, 6.448], [5.03, 0.634, 8.457], [2.208, 0.648, 5.691], [7.993, 5.853, 13.948], [7.074, 8.545, 16.703], [5.731, 7.201, 9.138], [0.288, 8.715, 12.767], [8.908, 1.838, 9.818], [8.962, 6.721, 6.639], [3.955, 2.37, 11.732], [8.94, 5.704, 7.919], [10.147, 10.12, 5.603], [2.78, 7.962, 16.09], [7.987, 1.631, 8.434], [7.657, 6.452, 5.668], [0.04, 3.918, 9.076], [5.44, 9.821, 7.566], [5.764, 9.775, 5.958], [8.961, 4.293, 8.715], [8.703, 9.207, 14.708], [6.847, 9.039, 11.114], [0.97, 1.405, 9.377], [3.611, 1.467, 6.04], [2.461, 5.691, 5.527], [7.293, 4.248, 16.379], [8.666, 0.412, 7.638], [6.109, 0.626, 14.788], [1.766, 6.825, 7.774], [0.98, 10.248, 9.274], [6.324, 6.992, 7.712], [8.062, 4.491, 10.05], [2.732, 6.193, 11.635], [6.371, 1.542, 8.507], [6.106, 6.777, 6.107], [6.012, 9.457, 14.553], [8.414, 3.063, 7.785], [5.112, 5.533, 5.704], [10.056, 9.74, 9.902], [1.471, 6.856, 6.165], [6.415, 8.541, 9.644], [1.709, 1.517, 13.575], [4.819, 0.511, 5.363], [8.284, 3.333, 17.287], [8.879, 8.308, 7.044], [5.973, 6.04, 10.234], [3.632, 4.993, 7.75], [3.628, 3.132, 5.717], [1.219, 7.496, 16.147], [0.118, 2.813, 11.553], [7.287, 8.549, 15.091], [6.024, 3.808, 11.663], [1.202, 9.896, 6.11], [1.726, 8.403, 5.63], [6.943, 5.0, 11.082], [1.096, 9.805, 7.714], [4.09, 7.516, 8.793], [7.354, 10.024, 5.631], [5.428, 9.106, 11.854], [2.869, 8.452, 14.549], [10.43, 2.486, 9.933], [10.402, 6.494, 5.897], [4.327, 9.427, 22.204], [9.584, 9.422, 22.216], [5.474, 0.674, 22.638], [2.674, 0.251, 14.913], [6.979, 7.694, 19.074], [0.548, 2.422, 20.819], [1.524, 6.074, 12.724], [5.799, 5.926, 20.819], [5.47, 4.176, 22.633], [1.792, 4.246, 19.077], [4.323, 5.923, 22.203], [8.33, 2.422, 20.633], [4.166, 3.061, 15.769], [1.665, 0.674, 21.101], [7.181, 5.708, 17.019], [9.404, 9.632, 11.69], [2.878, 9.443, 16.844], [5.085, 0.777, 11.907], [0.55, 9.424, 20.821], [8.325, 5.925, 20.632], [3.07, 4.102, 17.08], [9.398, 0.227, 17.379], [7.004, 7.081, 14.464], [1.66, 7.672, 21.097], [2.914, 5.793, 18.426], [2.147, 2.419, 18.184], [4.799, 5.592, 18.594], [3.034, 0.678, 22.576], [8.042, 9.275, 18.441], [0.227, 7.668, 22.631], [9.362, 0.548, 15.286], [5.469, 7.674, 22.634], [7.712, 4.507, 14.82], [3.778, 10.489, 13.208], [8.288, 0.674, 22.594], [5.825, 6.945, 17.658], [4.324, 2.423, 22.206], [2.515, 1.779, 16.27], [3.073, 5.92, 20.614], [0.724, 10.181, 15.611], [1.661, 4.172, 21.099], [3.079, 9.435, 20.616], [5.887, 3.477, 16.481], [5.805, 9.427, 20.824], [8.891, 2.0, 18.501], [9.691, 0.656, 13.09], [3.03, 4.175, 22.572], [9.582, 2.419, 22.216], [0.545, 5.921, 20.816], [7.424, 0.918, 15.665], [8.284, 7.674, 22.589], [6.915, 4.174, 21.115], [0.227, 4.171, 22.633], [9.737, 8.345, 18.307], [3.077, 2.422, 20.615], [7.398, 0.646, 18.99], [3.031, 7.676, 22.566], [1.627, 0.249, 18.819], [0.72, 9.317, 17.591], [4.062, 0.769, 18.567], [9.579, 5.92, 22.215], [4.733, 8.697, 18.439], [8.284, 4.173, 22.589], [8.334, 9.432, 20.633], [0.672, 7.316, 13.971], [0.231, 0.671, 22.636], [2.035, 7.815, 18.789], [6.919, 0.675, 21.118], [4.421, 3.695, 13.976], [5.804, 2.424, 20.825], [6.914, 7.675, 21.116], [0.245, 2.381, 18.044], [0.188, 2.075, 13.164], [3.753, 8.915, 10.397], [3.495, 9.743, 18.738], [4.682, 1.015, 15.484], [10.008, 2.528, 14.643], [6.257, 1.366, 13.382], [3.862, 6.909, 16.6], [4.328, 8.552, 13.277], [3.424, 7.614, 11.82], [7.403, 0.044, 11.208], [9.512, 6.333, 14.164]]}, "run_times": ["melt and quench of 2 cells with the learned potential PET-MAD, 64 runs (155 atoms): 1,816 to 5,618 s each on 4 vCPUs (AMD EPYC, Intel Xeon).", "r²SCAN relaxation, 128 runs (155 atoms): 90 to 798 s each on 16 vCPUs (AMD EPYC, Intel Xeon).", "HSE06 single point, 4 runs (155 atoms): 434 to 780 s each on 16 vCPUs (AMD EPYC)."]}